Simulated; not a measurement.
{"formula": "AcNp2O8", "space_group": "C2/m", "property": "band gap", "method": {"name": "HSE06, without phonons or spin–orbit coupling", "program": "dft", "known_error": "We have no test on such magnets, and in our tests on four magnetic dioxides of actinides HSE06 missed the measured gap by 0.3 eV on average."}, "notes": ["HSE06 with spin–orbit coupling isn't set up here for magnets.", "Spin–orbit coupling, which is left out, splits a partly filled f shell, and may change this gap markedly.", "Coordinates of k are in the reciprocal axes of the conventional cell.", "The remaining notes are on the crystal's structure and ground state.", "A partly filled 5f shell has several states in r²SCAN, and a calculation can end in one that is up to 0.1 eV per atom above the lowest, with another gap and another ranking of the magnetic orders.", "The ground state's moments on neptunium are the spins alone, without the orbital moments that spin–orbit coupling brings. The real moments on neptunium, and their order, may be quite different, or they may vanish.", "r²SCAN can give a metal moments that are too large, or that the real one lacks, and can choose the wrong order."], "caution": "The crystal's structure or ground state is in some doubt; see the notes after the results.", "values": {"band_gap_eV": 0.36, "gap_type": "direct", "valence_top_at": "zone-boundary point k = (0, 0, 0.5)", "conduction_bottom_at": "zone-boundary point k = (0, 0, 0.5)", "least_direct_gap_eV": 0.36, "band_gap_with_spin_orbit_eV": null, "sizes_of_the_largest_moments_within_atomic_spheres_μB": {"Np": 0.49}}, "structure": {"cell": {"a": 10.257, "b": 7.699, "c": 4.53, "beta": 98.68}, "sites": [["Ac", "2a", 0, 0, 0], ["Np", "4i", 0.3664, 0, 0.7164], ["O", "4i", 0.175, 0, 0.6939], ["O", "4i", 0.428, 0, 0.2283], ["O", "8j", 0.1282, 0.2598, 0.2614]], "relaxed_in": "r²SCAN", "starting_structure": "a calculated one from the Alexandria database"}, "ground_state": {"method": "r²SCAN", "program": "dft", "energy_above_hull_meV_per_atom": 69, "band_gap_eV": 0.0, "band_gap_with_spin_orbit_eV": 0.0, "magnetic_order": "ferromagnetic", "kind_of_order_is_decided_in_this_method": false}, "notes_on_the_results": {"notes": ["Both edges belong to the majority spin.", "The remaining notes are on the crystal's structure and ground state.", "The magnetic order is undecided, since the lowest states are too close to rank with confidence.", "The ground state's Fermi level lies about 0.2 eV above a gap of about 0.7 eV, with 1 electron between them for every 11 atoms, and less than 0.1 eV below a gap of about 0.8 eV, with 1 hole between them for every 11 atoms. r²SCAN puts the filled 5f levels of neptunium too high and the empty ones too low, which can close a gap, and then makes its magnetic order unreliable. Such salts are usually insulators, so the real crystal may well have a gap."]}, "run_times": {"this_property": ["HSE06 single point with band energies, 3 runs (11 atoms, 90 k-points, spin-polarised): from 4.6 min (bands at 5 k-points) to 12 min (bands at 12 k-points) on 32 vCPUs (AMD EPYC), summing to 25 min.", "PBEsol+U single point, 2 runs (11 atoms, 18 k-points, spin-polarised): 29 to 36 s each on 4 vCPUs.", "PBEsol+U search for the lowest filling of the orbitals (11 atoms, 18 k-points, spin-polarised, light settings): 39 s on 4 vCPUs (Intel Xeon).", "Together these used 14 vCPU-hours."]}}